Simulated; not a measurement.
{"formula": "NbW4", "space_group": "C2/m", "property": "plasma frequency and Fermi velocity", "method": {"name": "r²SCAN", "program": "The DFT code and BoltzTraP2 26.3.1", "known_error": "In our tests on 28 metals, its plasma frequencies missed the measured ones by 13% in the median and were mostly too high, most of all in the magnets Fe and FeSn, at 1.7 and 2.6 times the measured."}, "notes": ["BoltzTraP2 interpolated the bands from 690 irreducible k-points. The sums over the Fermi surface are at 300 K, without spin–orbit coupling. The plasma frequency is Drude's, unscreened. All electrons are taken to have one mean free path λ, which isn't calculated. Correlations that make electrons heavier are left out."], "structure": {"cell": {"a": 13.163, "b": 4.513, "c": 2.76, "beta": 98}, "sites": [["Nb", "2a", 0, 0, 0], ["W", "4i", 0.2009, 0, 0.7974], ["W", "4i", 0.3983, 0, 0.5987]], "relaxed_in": "r²SCAN", "starting_structure": "a calculated one from the Alexandria database"}, "values": {"plasma_frequency_eV": 6.88, "rms_fermi_velocity_1e5_m_per_s": 8.97, "resistivity_times_mean_free_path_1e-16_ohm_m2": 9.78, "lowest_plasma_frequency_eV": 6.77, "highest_plasma_frequency_eV": 7.05, "resistivity_times_mean_free_path_along_best_axis_1e-16_ohm_m2": 9.23, "resistivity_times_mean_free_path_along_worst_axis_1e-16_ohm_m2": 10.1}, "ground_state": {"method": "r²SCAN", "program": "dft", "energy_above_hull_meV_per_atom": 9, "magnetic_order": "none"}, "notes_on_the_results": {"notes": ["The plasma frequency is 7.05 eV at 9° from c, 6.81 along b and 6.77 at 9° from the normal to the bc plane, with a root mean square of 6.88. On their own k-mesh, these sums have 0.37 states per eV and atom at the Fermi level.", "The resistivity times λ is 9.23 × 10⁻¹⁶ Ω m² along c, 10.0 along b and 10.1 normal to the bc plane, with a harmonic mean of 9.78."]}, "run_times": {"this_property": ["r²SCAN single point with band energies, 2 runs (5 atoms, 594 k-points): 17 s (bands at 268 k-points) and 20 s (bands at 320 k-points) on 4 vCPUs (AMD EPYC).", "r²SCAN single point with band energies (5 atoms, 594 k-points, bands at 690 k-points): 8 s on 16 vCPUs (AMD EPYC).", "BoltzTraP2, band interpolation and Boltzmann transport, 2 runs (5 atoms, 5 bands): 18 s (268 irreducible k-points) and 19 s (690 irreducible k-points) on 4 vCPUs (AMD EPYC).", "Together these used 7.1 vCPU-minutes."]}}